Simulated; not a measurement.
{"formula": "ZrS3", "space_group": "P2_1/m", "property": "Raman spectrum", "method": {"name": "harmonic modes at Γ, from force constants by displacements in r²SCAN+rVV10, and Born charges and Raman tensors by perturbation theory in r²SCAN, with Placzek's formula for a powder's areas at 532 nm and 300 K, off resonance", "program": "The DFT code, with our own scripts for the modes, their symmetries and their areas", "known_error": "In our tests on 40 insulators, half of 110 measured Raman lines were met within 1.4%, and nine in ten within 7%; the line of largest area was the one that is measured strongest in 8 of 10 crystals (whose spectra we took from memory), and no efficiency was set against a measured one."}, "notes": ["Strongest means of largest area. Widths aren't calculated, and a narrow line may stand taller.", "The remaining notes are on the crystal's structure and ground state.", "The gap in r²SCAN+rVV10 is typically 20 to 30% too narrow, by our tests."], "caution": "Some of these results are doubtful; see the notes after them.", "values": {"lines_allowed_by_symmetry": 12, "strongest_line_cm-1": 537, "strongest_line_percent_of_area": 46, "strongest_line_efficiency_1e-9_per_cm_per_sr": 3600, "total_efficiency_1e-9_per_cm_per_sr": 8000, "lines": [{"frequency_cm-1": 83, "symmetry": "Ag", "area_percent_of_strongest": "<1", "kinetic_energy_and_motion": "S 74%, Zr 26%; shifts S₂ groups"}, {"frequency_cm-1": 142, "symmetry": "Bg", "area_percent_of_strongest": 5, "kinetic_energy_and_motion": "S 100%; turns S₂ groups"}, {"frequency_cm-1": 150, "symmetry": "Ag", "area_percent_of_strongest": 27, "kinetic_energy_and_motion": "Zr 51%, S 49%"}, {"frequency_cm-1": 233, "symmetry": "Bg", "area_percent_of_strongest": 10, "kinetic_energy_and_motion": "S 97%"}, {"frequency_cm-1": 238, "symmetry": "Bg", "area_percent_of_strongest": 11, "kinetic_energy_and_motion": "S 57%, Zr 43%; shifts S₂ groups"}, {"frequency_cm-1": 284, "symmetry": "Ag", "area_percent_of_strongest": 32, "kinetic_energy_and_motion": "S 75%, Zr 25%"}, {"frequency_cm-1": 318, "symmetry": "Ag", "area_percent_of_strongest": 22, "kinetic_energy_and_motion": "S 78%, Zr 22%; stretches Zr–S"}, {"frequency_cm-1": 323, "symmetry": "Ag", "area_percent_of_strongest": 7, "kinetic_energy_and_motion": "S 92%; stretches Zr–S"}, {"frequency_cm-1": 537, "symmetry": "Ag", "area_percent_of_strongest": 100, "kinetic_energy_and_motion": "S 99%; stretches S–S"}], "other_lines_cm-1": [97, 120, 273], "optical_modes_by_where_symmetry_allows_them": {"Raman": "8Ag + 4Bg", "infrared": "3Au + 6Bu"}, "mean_electronic_permittivity": 6.98}, "structure": {"cell": {"a": 5.147, "b": 3.637, "c": 9.014, "beta": 97.38}, "sites": [["Zr", "2e", 0.2153, 0.25, 0.3453], ["S", "2e", 0.0274, 0.25, 0.8284], ["S", "2e", 0.626, 0.25, 0.8316], ["S", "2e", 0.7375, 0.25, 0.4456]], "relaxed_in": "r²SCAN+rVV10", "starting_structure": "a calculated one from the Materials Project"}, "ground_state": {"method": "r²SCAN+rVV10", "program": "dft", "energy_above_hull_meV_per_atom": 0, "magnetic_order": "none"}, "notes_on_the_results": {"notes": ["Of the 12 lines, 9 are described in full. What is described has about 97% of the area, and takes in the 8 strongest.", "With a least direct gap of only 1.53 eV in r²SCAN+rVV10, the Raman strengths are rough, and in our test a gap of 1.2 eV gave ZnO the wrong strongest line. They grow fast as a gap narrows, so any error in the gap shows in them, and a laser of 2.33 eV that is near the real gap, or above it, gives other strengths, by resonance.", "A separate calculation of its harmonic spectrum, by frozen waves, found no imaginary mode at its own wavevectors."]}, "run_times": {"this_property": ["r²SCAN+rVV10 finite-difference Γ-point phonons with their ground state (8 atoms, 96 k-points): 3.0 min on 16 vCPUs (AMD EPYC).", "r²SCAN DFPT permittivity and Born charges with their ground state (8 atoms, 96 k-points, 640-point k-mesh for the field's response in a reduced basis): 3.6 min on 16 vCPUs (Intel Xeon).", "r²SCAN DFPT Raman tensors and χ⁽²⁾ with their ground state, 2 runs (8 atoms): 5.4 min (105 k-points, 320-point k-mesh for the field's response in a reduced basis) and 15 min (216 k-points, 720-point k-mesh for the field's response in a reduced basis) on 16 vCPUs (AMD EPYC).", "Together these used 7.3 vCPU-hours."]}}